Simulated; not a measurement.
{"series": "AlN with 2 Ca on cation sites and 1 X on cation sites, in a cell of 48 formula units, stress-free", "what_changes": "the element X", "about": "These values are gathered from the members' own records, and the series may have further members that aren't given here. A pair of members is compared in the methods that have both. The methods disagree on it if two put it in opposite orders, each by more than any stated margin, and it's otherwise too close to tell if one is within that margin. Signs are counted likewise. A percentage is null where the mean size is within the margin. Agreement between methods doesn't show that they're right.", "quantities": [{"quantity": "the rock salt phase's energy over the wurtzite phase's, in meV per formula unit", "methods_and_checks": ["DFT, from structures that the learned potential PET-MAD proposed. Each semilocal functional has its own relaxations, and any other method is a single point on those of r²SCAN+rVV10. Rock salt's cations are always quasi-random. The nearest checks against measurements follow, for r²SCAN+rVV10. The dopant's share past which rock salt is lower than wurtzite, against where it first appears in films: 33% off on 4 values (mark 25%). This missed our marks. It's 49% against 35 to 40% in AlScN, 37% against 58% in ZnMgO, and 19% against 30% in AlCrN."], "members": [{"member": "Ta", "r²SCAN+rVV10": 295.5, "r²SCAN": 337.8, "PBEsol": 201.5, "LDA": 186.9, "HSE06": 288.8}, {"member": "V", "r²SCAN+rVV10": 301.2, "r²SCAN": 343.3, "PBEsol": 206.9, "LDA": 191.3, "HSE06": 298.9}], "agreement": {"margin": 2.0, "all methods": {"on_each_member's_sign": {"agree": 2, "disagree": 0}, "on_each_pair's_order": {"agree": 1, "disagree": 0}}, "r²SCAN against r²SCAN+rVV10": {"on_each_member's_sign": {"agree": 2, "disagree": 0}, "on_each_pair's_order": {"agree": 1, "disagree": 0}, "mean_difference": 42.2, "mean_absolute_difference_as_percent_of_the_mean_size": 14.1, "mean_absolute_difference_in_changes_between_members_as_percent_of_their_mean_size": 3.5}, "PBEsol against r²SCAN+rVV10": {"on_each_member's_sign": {"agree": 2, "disagree": 0}, "on_each_pair's_order": {"agree": 1, "disagree": 0}, "mean_difference": -94.1, "mean_absolute_difference_as_percent_of_the_mean_size": 31.6, "mean_absolute_difference_in_changes_between_members_as_percent_of_their_mean_size": 5.3}, "LDA against r²SCAN+rVV10": {"on_each_member's_sign": {"agree": 2, "disagree": 0}, "on_each_pair's_order": {"agree": 1, "disagree": 0}, "mean_difference": -109.0, "mean_absolute_difference_as_percent_of_the_mean_size": 36.6, "mean_absolute_difference_in_changes_between_members_as_percent_of_their_mean_size": 22.8}, "HSE06 against r²SCAN+rVV10": {"on_each_member's_sign": {"agree": 2, "disagree": 0}, "on_each_pair's_order": {"agree": 1, "disagree": 0}, "mean_difference": -4.5, "mean_absolute_difference_as_percent_of_the_mean_size": 1.5, "mean_absolute_difference_in_changes_between_members_as_percent_of_their_mean_size": 77.2}}}, {"quantity": "the wurtzite phase's gap, in eV", "methods_and_checks": ["DFT, from structures that the learned potential PET-MAD proposed. Each semilocal functional has its own relaxations, and any other method is a single point on those of r²SCAN+rVV10. The gap counts a defect's level. The nearest checks against measurements follow. The HSE06 gap, against AlScN, AlBN, AlYN and ZnMgO films: 12% off on 13 values (mark 10%); the changes are 39% off; 7 of 8 go the right way. This missed our marks."], "members": [{"member": "Ta", "r²SCAN+rVV10": 3.08, "r²SCAN": 3.09, "PBEsol": 2.69, "LDA": 2.66, "HSE06": 4.03}, {"member": "V", "r²SCAN+rVV10": 1.48, "r²SCAN": 1.48, "PBEsol": 1.27, "LDA": 1.25, "HSE06": 2.52}], "agreement": {"margin": 0.03, "all methods": {"on_each_member's_sign": {"agree": 2, "disagree": 0}, "on_each_pair's_order": {"agree": 1, "disagree": 0}}, "r²SCAN against r²SCAN+rVV10": {"on_each_member's_sign": {"agree": 2, "disagree": 0}, "on_each_pair's_order": {"agree": 1, "disagree": 0}, "mean_difference": 0.005, "mean_absolute_difference_as_percent_of_the_mean_size": 0.2, "mean_absolute_difference_in_changes_between_members_as_percent_of_their_mean_size": 0.6}, "PBEsol against r²SCAN+rVV10": {"on_each_member's_sign": {"agree": 2, "disagree": 0}, "on_each_pair's_order": {"agree": 1, "disagree": 0}, "mean_difference": -0.3, "mean_absolute_difference_as_percent_of_the_mean_size": 13.2, "mean_absolute_difference_in_changes_between_members_as_percent_of_their_mean_size": 11.3}, "LDA against r²SCAN+rVV10": {"on_each_member's_sign": {"agree": 2, "disagree": 0}, "on_each_pair's_order": {"agree": 1, "disagree": 0}, "mean_difference": -0.325, "mean_absolute_difference_as_percent_of_the_mean_size": 14.3, "mean_absolute_difference_in_changes_between_members_as_percent_of_their_mean_size": 11.9}, "HSE06 against r²SCAN+rVV10": {"on_each_member's_sign": {"agree": 2, "disagree": 0}, "on_each_pair's_order": {"agree": 1, "disagree": 0}, "mean_difference": 0.995, "mean_absolute_difference_as_percent_of_the_mean_size": 43.6, "mean_absolute_difference_in_changes_between_members_as_percent_of_their_mean_size": 5.6}}}, {"quantity": "the barrier to uniform reversal by the layered hexagonal structure, in meV per formula unit", "methods_and_checks": ["DFT, from structures that the learned potential PET-MAD proposed. Each semilocal functional has its own relaxations, and any other method is a single point on those of r²SCAN+rVV10. A barrier is its top over the starting state, so it leaves out the larger climb from any lower structure on the way. Barriers have no measured values. The nearest checks against measurements follow, for r²SCAN+rVV10. The steepest slope of a uniform reversal's energy against its polarisation, in stress-free cells, against alloy films' coercive fields: 4.0 times as large on 9 values (mark 50%). This missed our marks. In clamped AlScN it's 6 times. Films switch by nuclei and moving walls. That slope's relative changes, against those of coercive fields: the changes are 39% off; 12 of 14 go the right way. This met our marks."], "members": [{"member": "Ta", "r²SCAN+rVV10": 205.1, "r²SCAN": 214.2, "PBEsol": 170.5, "LDA": 168.5, "HSE06": 202.5}, {"member": "V", "r²SCAN+rVV10": 206.7, "r²SCAN": 215.7, "PBEsol": 172.0, "LDA": 169.8, "HSE06": 206.0}], "agreement": {"margin": 2.0, "all methods": {"on_each_member's_sign": {"agree": 2, "disagree": 0}, "on_each_pair's_order": {"agree": 0, "disagree": 0, "too_close_to_tell": 1}}, "r²SCAN against r²SCAN+rVV10": {"on_each_member's_sign": {"agree": 2, "disagree": 0}, "on_each_pair's_order": {"agree": 0, "disagree": 0, "too_close_to_tell": 1}, "mean_difference": 9.05, "mean_absolute_difference_as_percent_of_the_mean_size": 4.4, "mean_absolute_difference_in_changes_between_members_as_percent_of_their_mean_size": null}, "PBEsol against r²SCAN+rVV10": {"on_each_member's_sign": {"agree": 2, "disagree": 0}, "on_each_pair's_order": {"agree": 0, "disagree": 0, "too_close_to_tell": 1}, "mean_difference": -34.6, "mean_absolute_difference_as_percent_of_the_mean_size": 16.8, "mean_absolute_difference_in_changes_between_members_as_percent_of_their_mean_size": null}, "LDA against r²SCAN+rVV10": {"on_each_member's_sign": {"agree": 2, "disagree": 0}, "on_each_pair's_order": {"agree": 0, "disagree": 0, "too_close_to_tell": 1}, "mean_difference": -36.7, "mean_absolute_difference_as_percent_of_the_mean_size": 17.8, "mean_absolute_difference_in_changes_between_members_as_percent_of_their_mean_size": null}, "HSE06 against r²SCAN+rVV10": {"on_each_member's_sign": {"agree": 2, "disagree": 0}, "on_each_pair's_order": {"agree": 0, "disagree": 0, "too_close_to_tell": 1}, "mean_difference": -1.65, "mean_absolute_difference_as_percent_of_the_mean_size": 0.8, "mean_absolute_difference_in_changes_between_members_as_percent_of_their_mean_size": null}}}, {"quantity": "the barrier on the lowest free path found, in meV per formula unit", "methods_and_checks": ["DFT, from structures that the learned potential PET-MAD proposed. Each semilocal functional has its own relaxations, and any other method is a single point on those of r²SCAN+rVV10. A barrier is its top over the starting state, so it leaves out the larger climb from any lower structure on the way. On a free path the rows of atoms needn't reverse in step, so its barrier depends on the cell's size. The main method is r²SCAN+rVV10. The other methods have only the saddle that is highest in the main one. Barriers have no measured values. The nearest checks against measurements follow, for r²SCAN+rVV10. The steepest slope of a uniform reversal's energy against its polarisation, in stress-free cells, against alloy films' coercive fields: 4.0 times as large on 9 values (mark 50%). This missed our marks. In clamped AlScN it's 6 times. Films switch by nuclei and moving walls. That slope's relative changes, against those of coercive fields: the changes are 39% off; 12 of 14 go the right way. This met our marks."], "members": [{"member": "Ta", "r²SCAN+rVV10": 86.3, "r²SCAN": 82.0, "PBEsol": 84.2, "LDA": 88.2, "HSE06": 82.1}, {"member": "V", "r²SCAN+rVV10": 85.6, "r²SCAN": 81.5, "PBEsol": 83.6, "LDA": 87.6, "HSE06": 81.4}], "agreement": {"margin": 2.0, "all methods": {"on_each_member's_sign": {"agree": 2, "disagree": 0}, "on_each_pair's_order": {"agree": 0, "disagree": 0, "too_close_to_tell": 1}}, "r²SCAN against r²SCAN+rVV10": {"on_each_member's_sign": {"agree": 2, "disagree": 0}, "on_each_pair's_order": {"agree": 0, "disagree": 0, "too_close_to_tell": 1}, "mean_difference": -4.2, "mean_absolute_difference_as_percent_of_the_mean_size": 4.9, "mean_absolute_difference_in_changes_between_members_as_percent_of_their_mean_size": null}, "PBEsol against r²SCAN+rVV10": {"on_each_member's_sign": {"agree": 2, "disagree": 0}, "on_each_pair's_order": {"agree": 0, "disagree": 0, "too_close_to_tell": 1}, "mean_difference": -2.05, "mean_absolute_difference_as_percent_of_the_mean_size": 2.4, "mean_absolute_difference_in_changes_between_members_as_percent_of_their_mean_size": null}, "LDA against r²SCAN+rVV10": {"on_each_member's_sign": {"agree": 2, "disagree": 0}, "on_each_pair's_order": {"agree": 0, "disagree": 0, "too_close_to_tell": 1}, "mean_difference": 1.95, "mean_absolute_difference_as_percent_of_the_mean_size": 2.3, "mean_absolute_difference_in_changes_between_members_as_percent_of_their_mean_size": null}, "HSE06 against r²SCAN+rVV10": {"on_each_member's_sign": {"agree": 2, "disagree": 0}, "on_each_pair's_order": {"agree": 0, "disagree": 0, "too_close_to_tell": 1}, "mean_difference": -4.2, "mean_absolute_difference_as_percent_of_the_mean_size": 4.9, "mean_absolute_difference_in_changes_between_members_as_percent_of_their_mean_size": null}}}, {"quantity": "the polarisation that reverses by the layered hexagonal structure, in μC/cm²", "methods_and_checks": ["DFT, from structures that the learned potential PET-MAD proposed. Each semilocal functional has its own relaxations, and any other method is a single point on those of r²SCAN+rVV10. The nearest checks against measurements follow, for r²SCAN+rVV10. The polarisation, against the remanent one of AlScN, AlBN, AlYN, AlGdN, GaScN and ZnMgO films: 7% off on 15 values (mark 10%); the changes are 37% off; 6 of 6 go the right way. This met our marks."], "members": [{"member": "Ta", "r²SCAN+rVV10": 130.9, "r²SCAN": 130.7, "PBEsol": 129.8, "LDA": 131.8}, {"member": "V", "r²SCAN+rVV10": 131.9, "r²SCAN": 131.7, "PBEsol": 130.7, "LDA": 132.8}], "agreement": {"margin": 0.3, "all methods": {"on_each_member's_sign": {"agree": 2, "disagree": 0}, "on_each_pair's_order": {"agree": 1, "disagree": 0}}, "r²SCAN against r²SCAN+rVV10": {"on_each_member's_sign": {"agree": 2, "disagree": 0}, "on_each_pair's_order": {"agree": 1, "disagree": 0}, "mean_difference": -0.2, "mean_absolute_difference_as_percent_of_the_mean_size": 0.2, "mean_absolute_difference_in_changes_between_members_as_percent_of_their_mean_size": 0.0}, "PBEsol against r²SCAN+rVV10": {"on_each_member's_sign": {"agree": 2, "disagree": 0}, "on_each_pair's_order": {"agree": 1, "disagree": 0}, "mean_difference": -1.15, "mean_absolute_difference_as_percent_of_the_mean_size": 0.9, "mean_absolute_difference_in_changes_between_members_as_percent_of_their_mean_size": 10.0}, "LDA against r²SCAN+rVV10": {"on_each_member's_sign": {"agree": 2, "disagree": 0}, "on_each_pair's_order": {"agree": 1, "disagree": 0}, "mean_difference": 0.9, "mean_absolute_difference_as_percent_of_the_mean_size": 0.7, "mean_absolute_difference_in_changes_between_members_as_percent_of_their_mean_size": 0.0}}}]}